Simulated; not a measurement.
{"formula": "Fe(AsF3)2(AsF6)2", "space_group": "P2_1/c", "property": "a calculation that gave no result", "of": {"calculation": "the peeling of one layer"}, "method": {"name": "the peeling of one layer, for the crystal as relaxed in r²SCAN+U+rVV10 (U = 2.5 eV on Fe)", "program": "The DFT code for the ground state"}, "notes": ["Those differ slightly, which adds to the error of any difference between the runs, and can by itself fail a check.", "The remaining notes are on the crystal's structure and ground state.", "In our tests on five chlorides and bromides, the gap in r²SCAN with a U was up to 1.5 eV too narrow. We have tested no fluoride, whose gap may be several eV too narrow.", "r²SCAN+U+rVV10 can choose the wrong magnetic order, or give one to a crystal that really has none."], "caution": "The crystal's structure or ground state is in some doubt; see the notes after the results.", "structure": {"cell": {"a": 7.181, "b": 12.197, "c": 9.791, "beta": 133.18}, "sites": [["Fe", "2a", 0, 0, 0], ["As", "2b", 0.5, 0, 0], ["As", "2d", 0.5, 0, 0.5], ["As", "4e", 0.0916, 0.2064, 0.5298], ["F", "4e", 0.0496, 0.7515, 0.6902], ["F", "4e", 0.0353, 0.1593, 0.0791], ["F", "4e", 0.2086, 0.0424, 0.9334], ["F", "4e", 0.2133, 0.0452, 0.4257], ["F", "4e", 0.337, 0.5431, 0.7681], ["F", "4e", 0.3284, 0.5437, 0.2741], ["F", "4e", 0.393, 0.2446, 0.6326], ["F", "4e", 0.4508, 0.6261, 0.0467], ["F", "4e", 0.5264, 0.1273, 0.9399]], "relaxed_in": "r²SCAN+U+rVV10 (U = 2.5 eV on Fe)", "starting_structure": "a calculated one from the Materials Project"}, "ground_state": {"method": "r²SCAN+U+rVV10", "program": "dft", "energy_above_hull_meV_per_atom": 4, "magnetic_order": "ferromagnetic", "kind_of_order_is_decided_in_this_method": false}, "notes_on_the_results": {"notes": ["One of the crystal's layers was to be taken out into vacuum, but its electrons with a U went into other orbitals than they fill in the crystal.", "The remaining notes are on the crystal's structure and ground state.", "The magnetic order is undecided, since the lowest states are too close to rank with confidence. The spins lie 7.2 Å or more apart and hardly couple, so they would be paramagnetic at all but the lowest temperatures.", "The gap depends on the order: in r²SCAN+U+rVV10 and on the same k-points, another state, with opposed spins and no net moment, has a gap that is 0.07 eV wider."]}, "run_times": {"this_calculation": ["r²SCAN+U+rVV10 single point, 2 runs (spin-polarised): 51 s (46 atoms, 48 k-points) and 98 s (23 atoms, 16 k-points, cell with vacuum) on 16 vCPUs (AMD EPYC).", "r²SCAN+U+rVV10 single point (23 atoms, 16 k-points, spin-polarised, cell with vacuum): 12 min on 16 vCPUs (AMD EPYC).", "Together these used 3.9 vCPU-hours."]}}